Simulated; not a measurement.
{"formula": "In2Te3", "space_group": "I4_1md", "property": "point defect", "of": {"defect": "Sn on In's site"}, "method": {"name": "HSE06 supercell at one k-point, with the atoms held where r²SCAN+rVV10 left them after a search in PBEsol, and corrected for its size", "program": "VASP 6.6.1, with our DFT code for the band gap and the permittivities, and pydefect 0.10.1 for the correction", "known_error": "Twenty donors' levels were 0.13 eV from measured ones on average, but the eight deeper than 0.1 eV were 0.3 off and the worst 1.2; it binds localised holes less deeply than our study in r²SCAN, by up to 2 eV in the widest gaps."}, "notes": ["Charges from +1 to −1 were calculated, in a supercell of 50 atoms whose images lie 12.4 Å apart. There, at one mean-value k-point, away from Γ, VASP relaxed twelve defect structures with PBEsol, and then, with r²SCAN+rVV10, the best at each charge that the defect held. A relaxation stops, often at its first step in the second functional, once it is predicted to gain under 4 meV more in the first or 8 meV in the second, and that gain is counted. One that runs out of steps may have up to 50 meV left. The size correction (after Kumagai and Oba) uses a static permittivity of 8.1 to 9.8 by axis.", "Only the nearest neighbours are listed, so longer bonds may be left out.", "The remaining notes are on the crystal's structure and ground state.", "The gap in r²SCAN+rVV10 is typically 20 to 30% too narrow, by our tests.", "With spin–orbit coupling a gap in r²SCAN+rVV10 is usually too narrow, so it needn't be nearer the real one than the gap without."], "caution": "Some of these results are doubtful; see the notes after them.", "values": {"host_band_gap_eV": 1.92, "stable_charges": [1, -1], "further_charges_may_be_stable": true, "transition_levels": [{"charges": "+1/-1", "above_valence_band_eV": 1.05, "below_conduction_band_eV": 0.87}]}, "structure": {"cell": {"a": 8.071, "c": 12.424}, "sites": [["In", "8b", 0, 0.2342, 0], ["Te", "4a", 0, 0, 0.6119], ["Te", "8b", 0, 0.2385, 0.2251]], "relaxed_in": "r²SCAN+rVV10", "starting_structure": "a calculated one from the Alexandria database"}, "ground_state": {"method": "r²SCAN+rVV10", "program": "our DFT code", "energy_above_hull_meV_per_atom": 39, "magnetic_order": "none"}, "notes_on_the_results": {"notes": ["VASP then ran HSE06 on four of the defect's structures and on the perfect cell, with the atoms held. Those are the states that were stable in r²SCAN or might become so, and the hybrid hasn't tested any other charge. The valence-band top is the perfect cell's highest level, moved by r²SCAN's step from its k-point to the true top, and the gap of 1.9 eV is HSE06's by our DFT code. These values leave out spin–orbit coupling, which narrows the ground state's gap by 0.21 eV.", "As the Fermi level rises through the gap, the defect's charge goes from +1 to −1. (+1/−1) lies 1.05 eV above the valence-band top and 0.87 eV below the conduction-band bottom. It takes more than one electron at once, but there the charge 0 lies 0.03 eV higher, so near that a negative U isn't shown.", "Counting from the valence-band top, the study from r²SCAN+rVV10's energies, in the same gap, has (+1/0) at 0.86 eV; (0/−1) at 1.05 eV. That study's energy at a charge of 0 isn't plain r²SCAN's, whose self-interaction tends to spread a carrier. The trapped hole's energy is taken from its orbital, as calculated in the same structure without that carrier.", "At a charge of +1, it has 4 Te at 2.73 to 2.81 Å, where In had 4 Te at 2.75 to 2.85 Å. At a charge of −1, it has 4 Te at 2.97 to 3.44 Å, where In had 4 Te at 2.75 to 2.85 Å, and lies 0.7 Å off the site, and one Te atom has moved 1.2 Å off its site.", "With self-interaction taken out, the study in r²SCAN traps a hole 1.05 eV from the valence-band top, at a charge of 0. Methods can differ by half an eV or more on such a carrier, even on one structure.", "At a charge of −1 at least one starting structure didn't settle, or rearranged the whole cell, and is left out.", "The remaining notes are on the crystal's structure and ground state.", "The crystal lies 39 meV per atom above another structure of this formula, one from our own calculations in space group Cc."]}, "run_times": {"this_property": ["Our DFT code, r²SCAN single point, 2 runs (10 atoms): 11 s (3×3×3 k-mesh) and 19 s (5×5×5 k-mesh) on 4 vCPUs (AMD EPYC).", "Our DFT code, r²SCAN single point with band energies, 2 runs (10 atoms, 3×3×3 k-mesh): 14 s (bands at 8 k-points) and 30 s (bands at 37 k-points) on 4 vCPUs (AMD EPYC).", "Our DFT code, HSE06 single point with band energies (10 atoms, 3×3×3 k-mesh, bands at 1 k-point): 50 s on 16 vCPUs (AMD EPYC).", "Our DFT code, r²SCAN single point with band energies (10 atoms, 75 k-points, bands at 4 k-points): 13 s on 4 vCPUs (AMD EPYC).", "Our DFT code, r²SCAN DFPT Γ-point phonons, permittivity and Born charges with their ground state (10 atoms, 75 k-points, further k-points of its own for the field's response): 72 s on 16 vCPUs (AMD EPYC).", "pydefect, finite-size charge corrections, 21 runs: 2 to 4 s each on 4 vCPUs (AMD EPYC), summing to 56 s.", "Its runs, timed or not, include those on the perfect crystal, and the semilocal search for the defect's structures."]}}